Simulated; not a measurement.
{"formula": "Sr3WO6", "space_group": "Cc", "property": "surface energy and band edges", "of": {"face": "(1 3 -1)", "terminations": ["Sr, with Sr at 0.37 Å and Sr at 0.46 Å beneath it as cut", "Sr, with 2 Sr at 0.22 Å beneath it as cut"]}, "method": {"name": "r²SCAN on a slab", "program": "dft"}, "notes": ["The cut parts a slightly buckled plane of atoms, and a face that ends in the whole plane can have very different values.", "The cut breaks 24.0 Sr–O (2.37 to 3.13 Å) bonds per nm², besides 1.1 Sr–O (3.24 to 3.30 Å) contacts, for the two new faces together.", "The slab's two sides differ, so its energy and stress are their means, and any pair of numbers is in the order of the terminations.", "The slab is bare and stoichiometric. A learned potential (PET-OMat) chose its cut.", "The values leave out spin–orbit coupling.", "The remaining notes are on the crystal's structure and ground state.", "In a wide-gap oxide of Ti, V, Nb, Ta, Mo or W, the gap in r²SCAN is typically 0 to 15% below the measured edge of absorption, by our tests."], "caution": "Some of these results are doubtful; see the notes after them.", "values": {"mean_surface_energy_J_per_m2": null, "ionisation_energy_eV": null, "electron_affinity_eV": null}, "structure": {"cell": {"a": 10.074, "b": 17.693, "c": 10.182, "beta": 108.66}, "sites": [["Sr", "4a", 0, 0.0674, 0], ["Sr", "4a", 0.0606, 0.259, 0.8729], ["Sr", "4a", 0.0664, 0.1046, 0.3821], ["Sr", "4a", 0.1001, 0.4251, 0.4006], ["Sr", "4a", 0.3269, 0.4051, 0.124], ["Sr", "4a", 0.335, 0.2645, 0.6063], ["Sr", "4a", 0.3382, 0.0918, 0.1838], ["Sr", "4a", 0.4192, 0.223, 0.9697], ["Sr", "4a", 0.4344, 0.0756, 0.5438], ["W", "4a", 0.2027, 0.0846, 0.7504], ["W", "4a", 0.2052, 0.4179, 0.7557], ["W", "4a", 0.2107, 0.2542, 0.2606], ["O", "4a", 0.0429, 0.382, 0.6104], ["O", "4a", 0.049, 0.0235, 0.7591], ["O", "4a", 0.0768, 0.156, 0.6282], ["O", "4a", 0.0905, 0.4148, 0.8762], ["O", "4a", 0.0923, 0.1701, 0.1723], ["O", "4a", 0.1028, 0.3165, 0.1215], ["O", "4a", 0.1184, 0.2708, 0.393], ["O", "4a", 0.1503, 0.4805, 0.1982], ["O", "4a", 0.2006, 0.137, 0.9156], ["O", "4a", 0.2052, 0.0276, 0.5826], ["O", "4a", 0.2728, 0.316, 0.8165], ["O", "4a", 0.3098, 0.4119, 0.6287], ["O", "4a", 0.3197, 0.1755, 0.3923], ["O", "4a", 0.3421, 0.333, 0.3598], ["O", "4a", 0.3403, 0.0122, 0.8515], ["O", "4a", 0.3435, 0.2375, 0.1661], ["O", "4a", 0.3542, 0.4579, 0.9083], ["O", "4a", 0.3646, 0.1434, 0.7425]], "relaxed_in": "r²SCAN", "starting_structure": "a calculated one from the Materials Project", "slab": {"atoms": 300, "thickness_A": 24.0, "surface_cell": {"a": 11.81, "b": 15.5, "gamma": 101.5}}}, "ground_state": {"method": "r²SCAN", "program": "dft", "energy_above_hull_meV_per_atom": 0, "magnetic_order": "none"}, "notes_on_the_results": {"notes": ["As cut, the slab has an electric field inside, from a polar cut or from charge that passes between its sides, and it wasn't relaxed. Another termination of this face needn't have one. Such a field tilts a slab's levels, and makes its energy depend on its thickness. So its figures are unreliable, and none is given as a value."], "on_the_method": {"known_error": "None applies, since it gives no value."}}, "run_times": {"this_property": ["The learned potential PET-OMat, first guess at the structure, which DFT may not use (60 atoms): 21 s on 4 vCPUs (AMD EPYC).", "The learned potential PET-OMat, screening and relaxations of candidate slabs, 9 runs: from 10 s (at most 128 atoms) to 16 min (at most 200 atoms, 7 faces) on 16 vCPUs (AMD EPYC), summing to 46 min.", "r²SCAN single point, 27 runs: from 15 s (60 atoms, 12 k-points) to 25 min (180 atoms, 36 k-points, cell with vacuum) on 16 vCPUs (AMD EPYC), summing to 3.1 h.", "r²SCAN single point, 4 runs (300 atoms, 20 k-points, cell with vacuum): 31 to 42 min each on 32 vCPUs (Intel Xeon), summing to 2.5 h.", "r²SCAN relaxation in a fixed cell, 2 runs (4 k-points, cell with vacuum): 1.8 min (120 atoms, 7 steps) and 5.8 min (180 atoms, 14 steps) on 16 vCPUs (AMD EPYC).", "r²SCAN single point with band energies, 2 runs: 14 s (60 atoms, 8 k-points, bands at 1 k-point) and 7.0 min (180 atoms, 4 k-points, bands at 14 k-points, cell with vacuum) on 16 vCPUs (AMD EPYC).", "HSE06 single point (60 atoms, 8 k-points): 30 s on 32 vCPUs (AMD EPYC).", "Together these used 146 vCPU-hours.", "These runs were for 10 cuts of its faces together."]}}